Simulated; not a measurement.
{"conductor": "ZrN (rock salt)", "space_group": "Fm-3m (225)", "shape": "a free-standing (111) film with both faces ending in Zr", "atoms_in_the_bare_cut's_repeat": "Zr12N11", "nominal_thickness_nm_at_r²SCAN's_lattice": 3.04, "series": ["The (111) films of ZrN (rock salt) with both faces ending in Zr", "Conductors' bare films of about 3 nm in thickness"], "about": "The ballistic conductance counts the channels that are open along the current, with the atoms at rest. It's the most that this perfect periodic structure could pass, with ideal contacts, and isn't a resistivity: a real line conducts far less once it's longer than a mean free path, and roughness can scatter its surface's states most.", "method": "Plane-wave PAW DFT in VASP, in r²SCAN, PBEsol, RPBE and PBEsol+SOC, at 450 eV, with the datasets N and Zr_sv, about 15 Å of vacuum and no dipole correction. The structure is r²SCAN's, and in PBEsol and RPBE it's scaled evenly to that method's own bulk volume, without being relaxed again. PBEsol+SOC adds spin–orbit coupling to PBEsol's converged potential from a run with no spin, without further self-consistency. The self-consistent run, which gives the work function, has a Gaussian smearing of 0.06 eV, and k-points that span 60 Å or more. In its fixed potential we took the bands and their slopes at 80 k-points in r²SCAN. Our own script then continued each level linearly across its cell of that mesh, found the chemical potential at 300 K, and averaged the number of open channels over the electrons' energies. The bulk's values are calculated likewise, along the same direction. The nominal thickness is that of a layer that holds the conductor's atoms at the bulk's mean volume for an atom. The excess energy is at 0 K, over as much of the bulk crystal as its atoms make, with the rest as Zr metal. That is a lower bound, as the conductor may form a richer compound before it can stand beside that element. 1 fΩ m² is 10⁻¹⁵ Ω m², and one quantum is 77.5 µS.", "structure_found_by": "It's a flat cut through the crystal. It keeps r²SCAN's bulk lattice along its plane, in the shortest repeat. PBEsol relaxed all its atoms, both as cut and from a shaken start with no symmetry. The shaken one ended no lower, to within 8 meV, so r²SCAN then relaxed the other. Longer repeats and other packings weren't searched, so it needn't be the lowest form, and a real film might reconstruct or break up. r²SCAN's relaxation has 0.1 eV of smearing, and k-points that span 40 Å or more. With those it also tried a start with parallel moments and one with mixed signs. The cell is 0.130 eV lower with moments, so it was relaxed again with them, and the other methods start from those. Each method's final run also started from larger moments, whose state is taken, with no further relaxation, if it's over 3 meV lower. Another magnetic order may be lower still.", "tests": "Our sums gave free electrons' exact conductance within 1% in one, two and three dimensions, but they can miscount at a node or a small gap, usually upwards, unless the mesh there is very fine. Several metals' bulk conductances are within about 1% of those that a second code, our DFT code, gave by another method, and CoSi's and CuAl2's within 3%. A finer mesh moved most tested bulks' by at most about 1%. In seven films, of Cu, Ru, Mo, NiAl, MoP, CoSi and NbAs, a cutoff of 600 eV, 5 Å more vacuum, denser k-points or a finer mesh for the bands moved r²SCAN's conductance by at most 1.1%, its excess energy by 0.4% and its work function by 0.03 eV (0.7%). ", "lab_check": "The conductance hasn't been checked against measurements. The work functions missed our check, on 24 clean faces of ten elements, in films of 1.5 nm or more, against Derry, Kern and Worth's recommended values (as arXiv:1902.07811 quotes them). On average r²SCAN's were 0.28 eV (5.9%) off, PBEsol's 0.20 eV (4.2%) and RPBE's 0.41 eV (8.7%), mostly too low, where our mark was 5%. Their changes between faces were 38 to 43% off, against a mark of 35%, though about 89% had the right sign.", "doubts": ["Some of these results are doubtful; see the notes after them."], "results": {"r²SCAN": {"ballistic_conductance_along": {"[10-1]": {"in_quanta_of_2e2_over_h_per_nm_of_width": 24.3, "per_area_of_the_cross_section_per_fOhm_m2": 0.619, "the_bulk's_per_fOhm_m2": 1.13, "over_the_bulk's": 0.549, "quanta_with_the_chemical_potential_shifted_by_eV": {"-0.2": 20.5, "-0.1": 22.5, "+0.1": 24.5, "+0.2": 26.2}, "percent_in_the_up_spin": 50, "conductivity_over_the_bulk's_if_all_states_had_one_lifetime": 0.324}, "[1-21]": {"in_quanta_of_2e2_over_h_per_nm_of_width": 23.8, "per_area_of_the_cross_section_per_fOhm_m2": 0.605, "the_bulk's_per_fOhm_m2": 1.13, "over_the_bulk's": 0.534, "quanta_with_the_chemical_potential_shifted_by_eV": {"-0.2": 20.0, "-0.1": 21.9, "+0.1": 24.0, "+0.2": 25.7}, "percent_in_the_up_spin": 50, "conductivity_over_the_bulk's_if_all_states_had_one_lifetime": 0.324}}, "density_of_states_at_the_chemical_potential_per_eV_and_atom_of_the_conductor": 0.38, "the_bulk's_density_of_states": 0.323, "work_function_eV": 4.28, "excess_energy_eV_per_atom": 0.088, "excess_energy_per_nominal_surface_J_m2": 1.78, "moments_in_the_atoms'_spheres_muB": {"least": -0.31, "most": 0.31, "sum": 0.0}}, "PBEsol": {"lengths_scaled_by": 0.9931, "ballistic_conductance_along": {"[10-1]": {"in_quanta_of_2e2_over_h_per_nm_of_width": 27.1, "per_area_of_the_cross_section_per_fOhm_m2": 0.695, "the_bulk's_per_fOhm_m2": 1.14, "over_the_bulk's": 0.607, "quanta_with_the_chemical_potential_shifted_by_eV": {"-0.2": 25.6, "-0.1": 26.2, "+0.1": 27.0, "+0.2": 29.3}, "percent_in_the_up_spin": 50, "conductivity_over_the_bulk's_if_all_states_had_one_lifetime": 0.338}, "[1-21]": {"in_quanta_of_2e2_over_h_per_nm_of_width": 27.0, "per_area_of_the_cross_section_per_fOhm_m2": 0.692, "the_bulk's_per_fOhm_m2": 1.15, "over_the_bulk's": 0.601, "quanta_with_the_chemical_potential_shifted_by_eV": {"-0.2": 25.5, "-0.1": 26.2, "+0.1": 26.8, "+0.2": 29.1}, "percent_in_the_up_spin": 50, "conductivity_over_the_bulk's_if_all_states_had_one_lifetime": 0.338}}, "density_of_states_at_the_chemical_potential_per_eV_and_atom_of_the_conductor": 0.47, "the_bulk's_density_of_states": 0.324, "work_function_eV": 4.47, "excess_energy_eV_per_atom": 0.092, "excess_energy_per_nominal_surface_J_m2": 1.9, "moments_in_the_atoms'_spheres_muB": {"least": -0.08, "most": 0.08, "sum": 0.0}, "another_state_of_the_spins": {"from": "larger starting moments", "the_cell's_energy_over_the_state_above_eV": 0.001, "moments_muB": {"least": -0.25, "most": 0.25, "sum": 0.0}}}, "RPBE": {"lengths_scaled_by": 1.0071, "ballistic_conductance_along": {"[10-1]": {"in_quanta_of_2e2_over_h_per_nm_of_width": 24.2, "per_area_of_the_cross_section_per_fOhm_m2": 0.611, "the_bulk's_per_fOhm_m2": 1.11, "over_the_bulk's": 0.549, "quanta_with_the_chemical_potential_shifted_by_eV": {"-0.2": 21.6, "-0.1": 21.8, "+0.1": 24.7, "+0.2": 26.8}, "percent_in_the_up_spin": 50, "conductivity_over_the_bulk's_if_all_states_had_one_lifetime": 0.327}, "[1-21]": {"in_quanta_of_2e2_over_h_per_nm_of_width": 23.8, "per_area_of_the_cross_section_per_fOhm_m2": 0.602, "the_bulk's_per_fOhm_m2": 1.12, "over_the_bulk's": 0.538, "quanta_with_the_chemical_potential_shifted_by_eV": {"-0.2": 21.2, "-0.1": 21.4, "+0.1": 24.3, "+0.2": 26.6}, "percent_in_the_up_spin": 50, "conductivity_over_the_bulk's_if_all_states_had_one_lifetime": 0.327}}, "density_of_states_at_the_chemical_potential_per_eV_and_atom_of_the_conductor": 0.405, "the_bulk's_density_of_states": 0.344, "work_function_eV": 4.14, "excess_energy_eV_per_atom": 0.08, "excess_energy_per_nominal_surface_J_m2": 1.59, "moments_in_the_atoms'_spheres_muB": {"least": -0.3, "most": 0.3, "sum": 0.0}, "another_state_of_the_spins": {"from": "the relaxation's own state, so the values above are from larger starting moments", "the_cell's_energy_over_the_state_above_eV": 0.048, "moments_muB": "none", "conductance_per_area_per_fOhm_m2": {"[10-1]": 0.702, "[1-21]": 0.704}}}, "PBEsol+SOC": {"lengths_scaled_by": 0.9931, "ballistic_conductance_along": {"[10-1]": {"in_quanta_of_2e2_over_h_per_nm_of_width": 28.0, "per_area_of_the_cross_section_per_fOhm_m2": 0.717, "the_bulk's_per_fOhm_m2": 1.14, "over_the_bulk's": 0.629, "quanta_with_the_chemical_potential_shifted_by_eV": {"-0.2": 25.3, "-0.1": 27.4, "+0.1": 28.4, "+0.2": 29.9}, "conductivity_over_the_bulk's_if_all_states_had_one_lifetime": 0.358}, "[1-21]": {"in_quanta_of_2e2_over_h_per_nm_of_width": 28.0, "per_area_of_the_cross_section_per_fOhm_m2": 0.718, "the_bulk's_per_fOhm_m2": 1.15, "over_the_bulk's": 0.626, "quanta_with_the_chemical_potential_shifted_by_eV": {"-0.2": 25.2, "-0.1": 27.3, "+0.1": 28.3, "+0.2": 30.0}, "conductivity_over_the_bulk's_if_all_states_had_one_lifetime": 0.358}}, "density_of_states_at_the_chemical_potential_per_eV_and_atom_of_the_conductor": 0.468, "the_bulk's_density_of_states": 0.324}}, "agreement_on_the_conductance_per_area": {"[10-1]": {"range_across_methods_as_percent_of_their_mean": 16, "it_is": "below the bulk's in every method"}, "[1-21]": {"range_across_methods_as_percent_of_their_mean": 18, "it_is": "below the bulk's in every method"}}, "inside_the_film": {"about": "In r²SCAN. The shares of the conductance along [10-1] weigh each state by its projections on the atoms' spheres, which favour d orbitals.", "layers": 23, "spacings_of_the_top_layers_in_the_bulk_and_here_A": [[1.323, 1.288], [1.323, 1.276], [1.323, 1.351]], "percent_of_the_conductance_by_layer_from_the_top": [["Zr", 8.8], ["N", 1.0], ["Zr", 3.9], ["N", 1.3], ["Zr", 7.7], ["N", 1.6], ["Zr", 6.4], ["N", 1.7], ["Zr", 7.7], ["N", 1.7], ["Zr", 7.5], ["N", 1.7], ["Zr", 7.5], ["N", 1.7], ["Zr", 7.7], ["N", 1.7], ["Zr", 6.4], ["N", 1.6], ["Zr", 7.7], ["N", 1.3], ["Zr", 3.9], ["N", 1.0], ["Zr", 8.8]], "surface_states": {"about": "States with over three quarters of their weight within 5 Å of the outermost atoms. We haven't tested which of them are topological.", "percent_of_the_conductance": 6, "percent_of_the_atoms_that_lie_there": 35}}, "structure_in_r²SCAN": {"repeat_A": [[3.2402, 0.0, 0.0], [1.6201, 2.8061, 0.0]], "currents'_directions": {"[10-1]": [1.0, 0.0, 0.0], "[1-21]": [0.0, -1.0, 0.0]}, "atoms_A": [["Zr", 3.24, 1.871, 7.523], ["N", 0.0, 0.0, 8.811], ["Zr", 1.62, 0.935, 10.088], ["N", 3.24, 1.871, 11.439], ["Zr", 0.0, 0.0, 12.803], ["N", 1.62, 0.935, 14.096], ["Zr", 3.24, 1.871, 15.405], ["N", 0.0, 0.0, 16.754], ["Zr", 1.62, 0.935, 18.088], ["N", 3.24, 1.871, 19.399], ["Zr", 0.0, 0.0, 20.716], ["N", 1.62, 0.935, 22.05], ["Zr", 3.24, 1.871, 23.384], ["N", 0.0, 0.0, 24.701], ["Zr", 1.62, 0.935, 26.012], ["N", 3.24, 1.871, 27.346], ["Zr", 0.0, 0.0, 28.695], ["N", 1.62, 0.935, 30.004], ["Zr", 3.24, 1.871, 31.297], ["N", 0.0, 0.0, 32.661], ["Zr", 1.62, 0.935, 34.012], ["N", 3.24, 1.871, 35.289], ["Zr", 0.0, 0.0, 36.577]], "their_moments_muB": [0.32, 0.0, -0.06, 0.0, 0.02, 0.0, -0.01, 0.0, 0.0, 0.0, 0.0, 0.0, 0.0, 0.0, 0.0, 0.0, 0.01, 0.0, -0.02, 0.0, 0.06, 0.0, -0.32]}, "notes_on_the_results": {"doubts": ["It has moments in r²SCAN, unlike the bulk in these runs. r²SCAN tends to overestimate a metal's moments, so they may be too large or spurious.", "The methods differ by over half on the largest moment, which is part of their spread.", "PBEsol's state has some spin, which PBEsol+SOC leaves out, so their difference needn't have the size, or even the sign, of spin–orbit coupling's own effect.", "In PBEsol and RPBE two starts ended in different states of the spins. "]}, "run_times": ["r²SCAN relaxation of a bulk crystal, in VASP, 4 runs (2 atoms): 19 to 87 s each on 16 vCPUs (AMD EPYC, Intel Xeon).", "r²SCAN bands of a bulk crystal, in VASP (2 atoms): 324 s on 16 vCPUs (Intel Xeon).", "PBEsol relaxation of a bulk crystal, in VASP, 4 runs (2 atoms): 14 to 51 s each on 16 vCPUs (AMD EPYC).", "PBEsol bands of a bulk crystal, in VASP (2 atoms): 155 s on 16 vCPUs (AMD EPYC).", "RPBE relaxation of a bulk crystal, in VASP, 4 runs (2 atoms): 8 to 26 s each on 16 vCPUs (AMD EPYC, Intel Xeon).", "RPBE bands of a bulk crystal, in VASP (2 atoms): 183 s on 16 vCPUs (Intel Xeon).", "PBEsol bands with spin–orbit coupling of a bulk crystal, in VASP (2 atoms): 1,030 s on 16 vCPUs (AMD EPYC).", "PBEsol relaxation of a film, in VASP, 2 runs (23 atoms): 918 to 2,627 s each on 16 vCPUs (AMD EPYC).", "r²SCAN relaxation of a film, in VASP, 2 runs (23 atoms): 2,636 to 4,028 s each on 16 vCPUs (AMD EPYC).", "r²SCAN single point of a film, in VASP, 3 runs (23 atoms): 2,511 to 4,164 s each on 16 vCPUs (AMD EPYC, Intel Xeon).", "r²SCAN bands of a film, in VASP (23 atoms): 7,832 s on 16 vCPUs (AMD EPYC).", "r²SCAN single point of a bulk crystal, in VASP, 2 runs (2 atoms): 43 to 68 s each on 16 vCPUs (AMD EPYC, Intel Xeon).", "PBEsol bands of a film, in VASP (23 atoms): 2,465 s on 16 vCPUs (AMD EPYC).", "PBEsol single point of a film, in VASP (23 atoms): 795 s on 16 vCPUs (AMD EPYC).", "PBEsol single point of a bulk crystal, in VASP, 2 runs (2 atoms): 20 to 43 s each on 16 vCPUs (AMD EPYC).", "RPBE bands of a film, in VASP, 2 runs (23 atoms): 2,114 to 2,608 s each on 16 vCPUs (AMD EPYC, Intel Xeon).", "RPBE single point of a film, in VASP (23 atoms): 1,542 s on 16 vCPUs (AMD EPYC).", "RPBE single point of a bulk crystal, in VASP, 2 runs (2 atoms): 32 to 54 s each on 16 vCPUs (AMD EPYC).", "PBEsol bands with spin–orbit coupling of a film, in VASP (23 atoms): 3,644 s on 16 vCPUs (AMD EPYC)."]}